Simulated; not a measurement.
{"material": "amorphous SiO₂/largely crystalline HfO₂ with an oxide layer of 50% Ho and 50% W", "family": "dipole layers between amorphous silica and largely crystalline hafnia", "design": {"dopant": "W", "codopant": "Ho", "share": 50}, "added_cations_1e14_per_cm2": {"Ho": 3.63, "W": 3.63}, "method": "Learned potentials made this structure. NEP89 quenched the two films, and PET-MAD relaxed them, and then, with every mass set to 25 u, melted the middle of the stack at 5000 K, held it at 3200 K for 4.5 ps, cooled it to 1400 K in 9 ps and then to 100 K, and relaxed it. r²SCAN in our DFT code at 500 eV (PAW, Γ point, dipole correction) then relaxed it for up to 12 steps, towards 0.12 eV/Å. Atoms tagged 0 stayed where the potentials put them, and those tagged 2 moved as one body. The undoped stacks' and crystalline oxides' values were calculated beforehand in our DFT code, with the same PAW files. A threshold shift is the vacuum step of a blank, which is the same stack with a layer of HfO₂, less this stack's. The learned potential is poor for open 4f shells, so it melted Y in place of Ho, and only the DFT relaxation tells the two apart. There Ho is trivalent, with its 4f electrons held in the core, so their levels are left out of the gap.", "check_against_measurements": "This method missed its check: for six elements, differences between mean shifts were 0.32 V off, where 0.25 was allowed and predicting no change gives 0.44. That supports a large change's direction, and not its size. The other quantities are unchecked. No measured shift was compared for Ho. No measured shift was compared for W.", "limits": "There is no silicon channel, gate metal or fixed charge, and the layer was put at the interface by hand. The potentials have no explicit long-range electrostatics. PET-MAD's energies favour large dipoles more than r²SCAN's do, so it probably exaggerates differences between layers. The slab's free faces can set its gap. The melt's height is fixed by an assumed volume for each oxide, which the added thickness mostly repeats.", "note": "This is one small glass. Its step scatters from glass to glass by 0.6 to 1.2 V, depending on the layer, so only the mean of many is a prediction. A state's shares are as our DFT code divides it among the atoms, and another division would give other shares.", "caution": "Some of these results are doubtful; see the notes after them.", "zero_of_the_shifts": "The blank only adds HfO₂ to HfO₂, which should shift nothing, yet its vacuum step lies 0.26 ± 0.05 V from that of the stack with no layer, for an unknown cause. So the zero of these shifts is unsure by about that much, and those from the blank were mostly more negative than the measured ones. This layer's mean shift is negative from the blank and positive from the stack with no layer, so the calculation doesn't show which way it moves a threshold.", "threshold_shift_of_all_cells_V": {"mean": -0.226, "standard_error": 0.082, "cells": 126, "mean_from_the_stack_with_no_layer": 0.037}, "r2SCAN": {"vacuum_step_hafnia_less_silica_eV": -0.863, "slab_gap_eV": 2.666, "highest_filled_state_shares": {"Si": 0.0, "O": 0.95, "Hf": 0.05, "Ho": 0.0, "W": 0.0}, "lowest_empty_state_shares": {"Si": 0.01, "O": 0.4, "Hf": 0.01, "Ho": 0.01, "W": 0.56}, "threshold_shift_V": -1.539, "largest_force_left_eV_per_angstrom": 0.073, "dopants": {"Ho": {"effective_coordination_number": 5.21, "oxygen_bond_angstrom": 2.243, "share_of_its_oxygens_on_Si": 0.21, "share_of_its_oxygens_on_Hf": 0.63}, "W": {"effective_coordination_number": 4.66, "oxygen_bond_angstrom": 1.848, "share_of_its_oxygens_on_Si": 0.21, "share_of_its_oxygens_on_Hf": 0.53}}, "Si_O_Si_bridges": 43, "oxygens_on_one_Si": 10, "O_O_bonds": 0}, "structure_from_the_learned_potentials": {"cell_angstrom": [10.5, 10.5, 30.0], "elements": "Si O O O O O Si Si Si O O Si O O O O Si O Si O O Si Si O O O Si O O Si O O Si Si O Si O Si O O Si Si Si O O O O O Si O O O O O O O O O Si O O O Si O Si O Si O O O Si O Hf Hf Hf O O O O O O O O O O O O Hf Hf Hf O O Hf Hf Hf O Hf Hf O Hf Hf O O O O O Hf O O O Hf Hf O Hf O O O Hf O Hf O O O O O O O O Hf O O O O O O Hf Hf Hf O Hf O O O O O Ho W O O O O W O O O Ho O O O O Ho W W O O O O Ho O O", "tags": "11100010111010010101100000010100011110001100100101010010101101101001010122221122211221111112112221212121112211112111221221111222221221212221112211111111111111111111111111", "positions_angstrom": [[9.558, 6.658, 10.961], [9.026, 5.528, 9.928], [4.232, 10.143, 9.611], [1.648, 9.165, 5.692], [3.771, 7.743, 5.314], [7.476, 1.032, 5.955], [0.801, 3.074, 13.667], [8.667, 5.42, 8.368], [6.392, 6.264, 13.523], [10.238, 8.66, 16.066], [5.66, 3.474, 11.422], [5.131, 8.196, 6.101], [6.957, 9.252, 13.023], [7.151, 5.95, 8.248], [3.136, 3.356, 7.257], [6.158, 6.958, 12.062], [9.757, 3.975, 6.346], [8.468, 7.755, 11.452], [4.71, 3.02, 7.229], [3.535, 2.14, 10.821], [2.003, 4.015, 9.669], [0.182, 9.459, 6.308], [2.316, 7.725, 6.01], [6.136, 0.165, 7.977], [9.752, 8.157, 5.971], [8.655, 4.036, 7.534], [6.038, 0.501, 6.418], [1.92, 9.619, 10.416], [9.465, 2.635, 5.541], [2.46, 3.366, 11.124], [4.958, 1.707, 6.291], [1.26, 6.576, 5.591], [10.224, 6.617, 6.156], [3.446, 9.192, 10.653], [4.72, 2.533, 13.825], [5.114, 2.389, 10.338], [5.427, 4.99, 13.638], [5.891, 5.716, 7.259], [1.317, 1.88, 8.559], [0.708, 3.971, 7.063], [5.823, 10.319, 9.525], [4.78, 3.803, 12.765], [0.189, 0.71, 8.718], [9.818, 6.382, 7.727], [5.07, 9.989, 14.798], [0.458, 9.828, 7.884], [9.933, 0.17, 5.592], [6.106, 1.122, 10.466], [9.016, 1.282, 6.308], [1.249, 2.825, 12.093], [6.062, 6.858, 6.085], [10.193, 0.115, 10.164], [9.345, 1.273, 7.929], [4.539, 5.926, 8.151], [3.644, 7.677, 10.008], [2.402, 7.455, 7.62], [0.15, 7.741, 10.387], [9.585, 5.311, 5.418], [0.423, 9.291, 10.815], [3.331, 4.301, 12.156], [4.741, 8.423, 7.672], [3.806, 9.523, 12.18], [6.324, 9.015, 14.544], [5.104, 2.772, 8.774], [6.981, 8.32, 11.676], [5.697, 9.625, 5.595], [1.774, 3.389, 8.128], [10.056, 5.708, 12.158], [5.662, 4.224, 6.66], [7.161, 2.302, 15.056], [3.788, 7.325, 8.427], [6.545, 9.071, 10.3], [4.409, 4.575, 24.246], [7.909, 9.827, 24.264], [6.159, 1.91, 23.149], [7.909, 0.795, 22.872], [2.588, 7.524, 21.139], [5.96, 4.335, 16.509], [6.161, 8.533, 24.633], [4.41, 3.322, 22.661], [7.913, 8.577, 22.679], [8.188, 7.283, 18.462], [7.174, 9.669, 18.844], [6.157, 5.722, 24.679], [6.156, 0.476, 24.685], [4.208, 4.592, 18.46], [4.3, 2.052, 19.074], [0.896, 8.478, 20.458], [4.303, 8.325, 20.477], [1.726, 2.499, 16.856], [6.201, 7.6, 20.924], [4.409, 0.794, 22.864], [8.523, 9.104, 17.345], [0.994, 3.433, 20.599], [4.409, 9.829, 24.261], [0.909, 0.796, 22.865], [0.909, 4.576, 24.252], [8.012, 3.489, 20.38], [4.411, 8.574, 22.678], [6.131, 0.974, 19.24], [7.908, 4.574, 24.25], [1.694, 4.487, 17.608], [2.659, 0.479, 24.682], [8.012, 1.844, 19.236], [3.732, 2.671, 16.23], [2.656, 9.077, 19.168], [2.661, 7.165, 23.158], [9.656, 3.283, 24.625], [1.075, 0.012, 20.412], [9.763, 2.165, 21.015], [4.36, 3.524, 20.445], [9.823, 0.737, 19.421], [9.662, 8.535, 24.635], [8.024, 8.398, 20.432], [7.965, 4.47, 18.566], [10.329, 9.13, 18.631], [7.91, 6.05, 22.866], [9.658, 1.913, 23.153], [4.323, 6.945, 19.04], [9.661, 7.166, 23.16], [2.661, 5.723, 24.679], [9.91, 4.558, 20.171], [8.99, 10.056, 20.733], [9.694, 7.394, 20.974], [2.712, 2.115, 21.057], [2.66, 3.283, 24.617], [0.904, 3.323, 22.667], [9.66, 0.478, 24.686], [2.659, 1.912, 23.148], [7.909, 3.323, 22.664], [0.95, 4.681, 14.1], [9.659, 5.723, 24.679], [0.911, 6.048, 22.865], [1.66, 2.092, 14.652], [0.91, 8.573, 22.678], [9.017, 1.824, 15.571], [0.909, 9.83, 24.26], [6.16, 7.165, 23.158], [6.158, 3.281, 24.618], [2.755, 0.668, 19.446], [6.138, 4.567, 20.388], [6.141, 2.087, 20.967], [4.41, 6.048, 22.861], [2.659, 8.535, 24.632], [2.853, 6.864, 16.894], [9.777, 5.538, 18.197], [0.168, 9.222, 14.317], [9.688, 3.006, 13.934], [1.232, 6.771, 18.957], [7.946, 5.745, 13.77], [7.453, 9.219, 15.693], [2.788, 5.814, 18.341], [1.088, 2.175, 18.95], [10.326, 7.371, 13.979], [4.667, 10.248, 20.05], [3.568, 0.476, 13.742], [9.712, 0.219, 14.493], [5.999, 1.608, 17.245], [2.582, 4.678, 20.306], [5.996, 7.39, 14.626], [1.701, 8.845, 17.237], [9.816, 5.624, 14.095], [5.545, 2.745, 15.936], [2.202, 0.551, 17.399], [0.266, 9.408, 12.452], [1.854, 9.551, 14.766], [9.617, 5.667, 15.874], [6.197, 5.686, 18.511], [9.142, 0.542, 17.266], [10.289, 2.889, 16.599]]}, "structure_after_r2SCAN": {"cell_angstrom": [10.5, 10.5, 30.0], "elements": "Si O O O O O Si Si Si O O Si O O O O Si O Si O O Si Si O O O Si O O Si O O Si Si O Si O Si O O Si Si Si O O O O O Si O O O O O O O O O Si O O O Si O Si O Si O O O Si O Hf Hf Hf O O O O O O O O O O O O Hf Hf Hf O O Hf Hf Hf O Hf Hf O Hf Hf O O O O O Hf O O O Hf Hf O Hf O O O Hf O Hf O O O O O O O O Hf O O O O O O Hf Hf Hf O Hf O O O O O Ho W O O O O W O O O Ho O O O O Ho W W O O O O Ho O O", "tags": "11100010111010010101100000010100011110001100100101010010101101101001010122221122211221111112112221212121112211112111221221111222221221212221112211111111111111111111111111", "positions_angstrom": [[9.517, 6.694, 10.915], [9.007, 5.517, 9.928], [4.177, 10.199, 9.547], [1.648, 9.165, 5.692], [3.771, 7.743, 5.314], [7.476, 1.032, 5.955], [0.779, 3.258, 13.453], [8.667, 5.42, 8.368], [6.373, 6.296, 13.499], [10.116, 8.911, 15.906], [5.718, 3.525, 11.344], [5.131, 8.196, 6.101], [6.775, 9.275, 12.869], [7.151, 5.95, 8.248], [3.136, 3.356, 7.257], [6.097, 6.911, 12.011], [9.757, 3.975, 6.346], [8.394, 7.761, 11.401], [4.71, 3.02, 7.229], [3.555, 2.216, 10.82], [2.056, 4.11, 9.58], [0.182, 9.459, 6.308], [2.316, 7.725, 6.01], [6.136, 0.165, 7.977], [9.752, 8.157, 5.971], [8.655, 4.036, 7.534], [6.038, 0.501, 6.418], [1.856, 9.616, 10.211], [9.465, 2.635, 5.541], [2.515, 3.494, 11.027], [4.958, 1.707, 6.291], [1.26, 6.576, 5.591], [10.224, 6.617, 6.156], [3.369, 9.242, 10.568], [4.662, 2.583, 13.654], [5.142, 2.394, 10.327], [5.444, 4.969, 13.643], [5.891, 5.716, 7.259], [1.317, 1.88, 8.559], [0.708, 3.971, 7.063], [5.774, 10.314, 9.5], [4.792, 3.866, 12.645], [0.189, 0.71, 8.718], [9.818, 6.382, 7.727], [4.877, 9.995, 14.663], [0.458, 9.828, 7.884], [9.933, 0.17, 5.592], [6.078, 1.092, 10.474], [9.016, 1.282, 6.308], [1.234, 3.045, 11.895], [6.062, 6.858, 6.085], [10.129, 0.145, 10.136], [9.345, 1.273, 7.929], [4.539, 5.926, 8.151], [3.638, 7.71, 9.996], [2.402, 7.455, 7.62], [0.06, 7.778, 10.274], [9.585, 5.311, 5.418], [0.381, 9.307, 10.704], [3.395, 4.457, 12.016], [4.741, 8.423, 7.672], [3.655, 9.61, 12.088], [6.163, 9.085, 14.396], [5.104, 2.772, 8.774], [6.887, 8.284, 11.585], [5.697, 9.625, 5.595], [1.774, 3.389, 8.128], [10.102, 5.811, 12.113], [5.662, 4.224, 6.66], [7.121, 2.797, 14.786], [3.788, 7.325, 8.427], [6.453, 9.009, 10.201], [4.325, 5.149, 23.876], [7.825, 10.402, 23.894], [6.075, 2.485, 22.779], [7.825, 1.37, 22.502], [2.512, 8.062, 20.776], [6.01, 4.732, 16.362], [6.077, 9.107, 24.263], [4.326, 3.896, 22.291], [7.829, 9.151, 22.309], [8.049, 7.829, 18.216], [7.069, 10.202, 18.551], [6.073, 6.296, 24.309], [6.072, 1.05, 24.315], [4.154, 5.144, 18.111], [4.224, 2.617, 18.714], [0.827, 9.052, 20.126], [4.222, 8.86, 20.105], [1.683, 2.973, 16.515], [6.108, 8.141, 20.593], [4.325, 1.369, 22.494], [8.403, 9.565, 17.082], [0.92, 3.982, 20.229], [4.325, 10.403, 23.891], [0.825, 1.37, 22.495], [0.825, 5.15, 23.882], [7.932, 4.036, 20.028], [4.328, 9.148, 22.308], [6.041, 1.517, 18.883], [7.824, 5.149, 23.88], [1.619, 4.991, 17.294], [2.575, 1.053, 24.312], [7.917, 2.41, 18.839], [3.662, 3.381, 15.914], [2.589, 9.638, 18.868], [2.577, 7.739, 22.788], [9.572, 3.857, 24.255], [1.0, 0.58, 20.059], [9.682, 2.723, 20.63], [4.28, 4.085, 20.088], [9.742, 1.289, 19.06], [9.578, 9.109, 24.265], [7.918, 8.98, 20.141], [7.938, 5.084, 18.3], [10.251, 9.673, 18.32], [7.826, 6.624, 22.496], [9.574, 2.488, 22.783], [4.258, 7.501, 18.661], [9.577, 7.74, 22.79], [2.577, 6.298, 24.309], [9.851, 5.143, 19.91], [8.914, 10.635, 20.387], [9.61, 7.947, 20.582], [2.63, 2.682, 20.689], [2.576, 3.857, 24.247], [0.821, 3.897, 22.297], [9.576, 1.052, 24.316], [2.575, 2.486, 22.778], [7.825, 3.897, 22.294], [0.931, 4.813, 14.062], [9.575, 6.297, 24.309], [0.827, 6.622, 22.495], [1.67, 2.258, 14.374], [0.826, 9.148, 22.308], [8.923, 2.133, 15.215], [0.825, 10.404, 23.89], [6.076, 7.74, 22.788], [6.074, 3.855, 24.248], [2.694, 1.212, 19.1], [6.05, 5.117, 20.032], [6.064, 2.644, 20.599], [4.327, 6.622, 22.491], [2.575, 9.11, 24.262], [2.769, 7.354, 16.524], [9.672, 6.297, 18.09], [0.063, 9.428, 14.168], [9.664, 3.171, 13.57], [1.194, 7.388, 18.575], [7.935, 5.835, 13.719], [7.327, 9.434, 15.457], [2.713, 6.311, 17.975], [1.009, 2.705, 18.579], [10.24, 7.549, 13.872], [4.599, 10.796, 19.691], [3.459, 0.579, 13.613], [9.568, 0.402, 14.216], [5.793, 1.95, 16.842], [2.5, 5.239, 19.934], [5.942, 7.442, 14.564], [1.626, 9.29, 16.991], [9.807, 5.79, 14.042], [5.473, 3.235, 15.641], [2.178, 1.04, 17.069], [0.289, 9.472, 12.32], [1.738, 9.826, 14.637], [9.637, 5.925, 15.806], [6.122, 6.222, 18.174], [8.989, 0.976, 16.935], [10.267, 3.17, 16.153]]}, "notes_on_the_results": {"known_limit": "Where our DFT code holds a lanthanide's 4f shell in the core, it uses pslibrary's PAW files with an added f projector. That projector was set by agreement with VASP, so a repeat in VASP isn't wholly independent. "}, "run_times": ["melt and quench of 2 cells with the learned potential PET-MAD, 64 runs (170 atoms): 2,266 to 6,085 s each on 4 vCPUs (AMD EPYC, Intel Xeon).", "r²SCAN relaxation in our DFT code, 127 runs (170 atoms): 151 to 2,371 s each on 16 vCPUs (AMD EPYC, Intel Xeon).", "HSE06 single point in our DFT code, 4 runs (170 atoms): 523 to 592 s each on 16 vCPUs (AMD EPYC)."]}